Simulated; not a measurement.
{"formula": "LaY5Te6", "space_group": "C2/m", "property": "electric field gradients and quadrupole couplings", "method": {"name": "r²SCAN+rVV10", "program": "dft", "known_error": "In our tests on 74 crystals, 83 quadrupole couplings of various elements lay typically 10% from the measured ones, and within 25% four times in five, though small ones can be far off."}, "notes": ["The gradients are for atoms at rest. Vzz is the tensor's principal value of largest size. A coupling is the size of eQVzz/h, for the isotope's tabulated quadrupole moment Q (Stone, IAEA, INDC(NDS)-0833, 2021). A site's number counts its element's sites in the structure's order.", "Spin–orbit coupling is left out, which can move the gradients at and beside Te. In our tests it moved some heavy elements' by next to nothing, and Bi's in Bi₂Se₃ by over half."], "caution": "Some of these results are doubtful; see the notes after them.", "structure": {"cell": {"a": 7.574, "b": 13.15, "c": 7.586, "beta": 109.47}, "sites": [["La", "2a", 0, 0, 0], ["Y", "2d", 0, 0.5, 0.5], ["Y", "4g", 0, 0.3334, 0], ["Y", "4h", 0, 0.1575, 0.5], ["Te", "4i", 0.2617, 0, 0.7499], ["Te", "8j", 0.2416, 0.3272, 0.7417]], "relaxed_in": "r²SCAN+rVV10", "starting_structure": "a calculated one from the Alexandria database"}, "values": {"sites": {"La": {"Vzz_1e21_V_per_m2": -1.24, "asymmetry": 0.12, "Vzz_axis": "towards a neighbouring Te", "isotope": "139La", "quadrupole_coupling_size_MHz": 6.19, "highest_NQR_line_MHz": 1.32}, "Y1": {"Vzz_1e21_V_per_m2": -2.62, "asymmetry": 0.02}, "Y2": {"Vzz_1e21_V_per_m2": 0.28, "asymmetry": 0.11}, "Y3": {"Vzz_1e21_V_per_m2": 1.16, "asymmetry": 0.19}, "Te1": {"Vzz_1e21_V_per_m2": -2.85, "asymmetry": 0.49}, "Te2": {"Vzz_1e21_V_per_m2": -3.04, "asymmetry": 0.37}}}, "ground_state": {"method": "r²SCAN+rVV10", "program": "dft", "energy_above_hull_meV_per_atom": 32, "magnetic_order": "none"}, "notes_on_the_results": {"notes": ["At La, a coarser mesh of k-points changes the gradient by 9%.", "At Y1, Y2, Y3, Te1 and Te2, a coarser mesh of k-points may change the gradient by up to a quarter, or by 0.04 × 10²¹ V/m² where it is small."]}, "run_times": {"this_property": ["r²SCAN+rVV10 single point with electric field gradients, 2 runs (12 atoms): 19 s (294 k-points) and 38 s (576 k-points) on 16 vCPUs (AMD EPYC)."]}}